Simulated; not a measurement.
{"formula": "Sc12FeAl3", "space_group": "Cmmm", "property": "electric field gradients and quadrupole couplings", "method": {"name": "r²SCAN", "program": "dft", "known_error": "In our tests on 74 crystals, none a known magnet or with a U, 83 quadrupole couplings lay typically 10% from the measured ones, but small ones can be far off, and in four salts with nearly degenerate d orbitals Fe's Mössbauer splittings were mostly 1.6 to 3 times too large."}, "notes": ["The gradients are for atoms at rest. Vzz is the tensor's principal value of largest size. A coupling is the size of eQVzz/h, for the isotope's tabulated quadrupole moment Q (Stone, IAEA, INDC(NDS)-0833, 2021). A site's number counts its element's sites in the structure's order.", "The gradients are those of the magnetic state, whose order, uneven filling of the orbitals or slight distortion can give a site a gradient or an asymmetry that the structure's symmetry forbids. Where it makes a site's atoms differ, the largest is given. An NQR line leaves out the hyperfine field of that order, which would split it.", "The remaining notes are on the crystal's structure and ground state.", "r²SCAN puts the magnetic metals Cr, Fe and Co too low in energy beside many of their compounds, so one that has been made can seem unstable, most of all where that element is among its competing phases.", "r²SCAN can give a metal moments that are too large, or that the real one lacks, and can choose the wrong order."], "caution": "Some of these results are doubtful; see the notes after them.", "values": {"sites": {"Sc1": {"Vzz_1e21_V_per_m2": -1.0, "asymmetry": 0.17, "isotope": "45Sc", "quadrupole_coupling_size_MHz": 5.31, "highest_NQR_line_MHz": 1.14}, "Sc2": {"Vzz_1e21_V_per_m2": 2.44, "asymmetry": 0.01, "isotope": "45Sc", "quadrupole_coupling_size_MHz": 13.0, "highest_NQR_line_MHz": 2.78}, "Sc3": {"Vzz_1e21_V_per_m2": 1.07, "asymmetry": 0.49, "isotope": "45Sc", "quadrupole_coupling_size_MHz": 5.69, "highest_NQR_line_MHz": 1.19}, "Sc4": {"Vzz_1e21_V_per_m2": -0.32, "asymmetry": 0.93, "isotope": "45Sc", "quadrupole_coupling_size_MHz": 1.68, "highest_NQR_line_MHz": 0.327}, "Sc5": {"Vzz_1e21_V_per_m2": -0.56, "asymmetry": 0.83, "isotope": "45Sc", "quadrupole_coupling_size_MHz": 2.99, "highest_NQR_line_MHz": 0.592}, "Sc6": {"Vzz_1e21_V_per_m2": 1.32, "asymmetry": 0.07, "isotope": "45Sc", "quadrupole_coupling_size_MHz": 7.01, "highest_NQR_line_MHz": 1.5}, "Sc7": {"Vzz_1e21_V_per_m2": -0.82, "asymmetry": 0.2, "isotope": "45Sc", "quadrupole_coupling_size_MHz": 4.38, "highest_NQR_line_MHz": 0.935}, "Sc8": {"Vzz_1e21_V_per_m2": 1.06, "asymmetry": 0.11, "isotope": "45Sc", "quadrupole_coupling_size_MHz": 5.64, "highest_NQR_line_MHz": 1.21}, "Sc9": {"Vzz_1e21_V_per_m2": -0.46, "asymmetry": 0.94, "isotope": "45Sc", "quadrupole_coupling_size_MHz": 2.43, "highest_NQR_line_MHz": 0.472}, "Fe1": {"Vzz_1e21_V_per_m2": -2.53, "asymmetry": 0.34}, "Fe2": {"Vzz_1e21_V_per_m2": -0.93, "asymmetry": 0.29}, "Al1": {"Vzz_1e21_V_per_m2": -0.17, "asymmetry": 0.46, "Vzz_axis": "along c", "isotope": "27Al", "quadrupole_coupling_size_MHz": 0.602, "highest_NQR_line_MHz": 0.174}, "Al2": {"Vzz_1e21_V_per_m2": 0.09, "asymmetry": 0.07, "Vzz_axis": "along b", "isotope": "27Al", "quadrupole_coupling_size_MHz": 0.316, "highest_NQR_line_MHz": 0.095}, "Al3": {"Vzz_1e21_V_per_m2": 0.36, "asymmetry": 0.81, "Vzz_axis": "along b", "isotope": "27Al", "quadrupole_coupling_size_MHz": 1.28, "highest_NQR_line_MHz": 0.349}}}, "structure": {"cell": {"a": 8.872, "b": 34.982, "c": 4.457}, "sites": [["Sc", "4e", 0.25, 0.25, 0], ["Sc", "4g", 0.2315, 0, 0], ["Sc", "4i", 0, 0.0622, 0], ["Sc", "4i", 0, 0.1862, 0], ["Sc", "4i", 0, 0.3137, 0], ["Sc", "4i", 0, 0.4435, 0], ["Sc", "8p", 0.2461, 0.3754, 0], ["Sc", "8q", 0.248, 0.4406, 0.5], ["Sc", "8q", 0.2497, 0.3139, 0.5], ["Fe", "2c", 0.5, 0, 0.5], ["Fe", "2d", 0, 0, 0.5], ["Al", "4j", 0, 0.124, 0.5], ["Al", "4j", 0, 0.2499, 0.5], ["Al", "4j", 0, 0.3768, 0.5]], "relaxed_in": "r²SCAN", "starting_structure": "a calculated one from the Alexandria database"}, "ground_state": {"method": "r²SCAN", "program": "dft", "energy_above_hull_meV_per_atom": 81, "magnetic_order": "ferrimagnetic"}, "notes_on_the_results": {"notes": ["At Al2, a coarser mesh of k-points changes the gradient by 10%.", "By Löwdin's projections, Al1's p orbital along the axis of Vzz holds 0.99 electrons, and the two across it 0.98 each on average; Al2's p orbital along the axis of Vzz holds 0.97 electrons, and the two across it 0.97 each on average; Al3's p orbital along the axis of Vzz holds 0.98 electrons, and the two across it 0.99 each on average. These counts move charge from anions to cations, so they compare only between sites with like neighbours, and to about 0.03 electron. In our tests an imbalance of under 0.2 electron followed the gradient poorly.", "At Sc1, Sc2, Sc3, Sc4, Sc5, Sc6, Sc7, Sc8, Sc9, Fe1 and Fe2, a coarser mesh of k-points may change the gradient by up to a quarter, or by 0.04 × 10²¹ V/m² where it is small.", "Where the asymmetry is near 1, Vzz's sign and axis say little.", "The remaining notes are on the crystal's structure and ground state.", "The crystal's relaxation began in space group P4/mmm with 16 atoms in the primitive cell, and didn't keep that symmetry."]}, "run_times": {"this_property": ["r²SCAN single point with electric field gradients, 2 runs (32 atoms, spin-polarised): 98 s (80 k-points) and 3.3 min (144 k-points) on 16 vCPUs.", "r²SCAN single point (32 atoms, 320 k-points, spin-polarised): 12 min on 16 vCPUs (Intel Xeon).", "Together these used 4.4 vCPU-hours."]}}